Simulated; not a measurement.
{"formula": "SrIr2Ga5", "space_group": "Immm", "property": "relaxed structure and formation energy", "method": {"name": "r²SCAN", "program": "dft", "known_error": "On alloys and other crystals with few anions or none in our tests, it missed measured formation enthalpies by 0.05 eV per atom and volumes by 1.5% on average. Its competing phases and elements may have used any of our builds. Put on one zero, their energies agreed within 0.13 meV per atom in nine of ten, but about one magnetic run in fifty ended in another state."}, "notes": ["A learned potential took the relaxation's first steps, and DFT finished it. No distortion of lower symmetry was looked for, except any that an order of spins or orbitals brings, so the crystal may be unstable against one.", "The values with spin–orbit coupling rest on a further run, with no atom moved. All the others leave it out.", "The hull is built from a list of measured and predicted phases of these elements, in the same method. Most of those were relaxed by a learned potential and then loosely by DFT, which in a few left the potential's cell as it was.", "In our tests the cohesive energies of 22 transition metals missed by 0.4 eV per atom on average, and a compound carries its elements' errors in proportion.", "The states at the Fermi level are averaged over about 0.1 eV.", "A label such as Ga1 counts that element's sites, in the structure's order.", "The formation energy is relative to fcc Sr (ferromagnetic in r²SCAN, unlike the real metal; the moments lower that metal by about 8 meV per Sr atom), fcc Ir and α-Ga.", "Our list of phases has no other structure of this formula, so none was compared."], "structure": {"cell": {"a": 4.05, "b": 7.193, "c": 10.329}, "sites": [["Sr", "2a", 0, 0, 0], ["Ir", "4j", 0.5, 0, 0.27], ["Ga", "2d", 0.5, 0, 0.5], ["Ga", "8l", 0, 0.1979, 0.3462]], "relaxed_in": "r²SCAN", "before_relaxation": {"source": "a calculated one from the Alexandria database", "space_group": "Immm", "cell": {"a": 4.043, "b": 7.342, "c": 10.394}, "sites": [["Sr", "2a", 0, 0, 0], ["Ir", "4j", 0.5, 0, 0.2684], ["Ga", "2d", 0.5, 0, 0.5], ["Ga", "8l", 0, 0.199, 0.3477]]}}, "values": {"formation_energy_eV_per_atom": -0.55, "energy_above_hull_meV_per_atom": 31, "cohesive_energy_eV_per_atom": 4.33, "band_gap_eV": 0.0, "states_at_fermi_level_per_eV_per_atom": 0.42, "unenhanced_sommerfeld_coefficient_mJ_per_K2_per_mol_of_atoms": 0.98, "density_g_per_cm3": 9.06, "volume_Å3_per_atom": 18.81, "magnetic_order": "none", "formation_energy_with_spin_orbit_eV_per_atom": -0.541, "band_gap_with_spin_orbit_eV": 0.0, "states_at_fermi_level_with_spin_orbit_per_eV_per_atom": 0.41, "dimensions_of_bonding": 3, "is_polar": false, "nearest_neighbours_Å": {"Ir–Ga": 2.38, "Sr–Ga": 3.37}, "neighbours": {"Sr": "14 Ga (8 at 3.37, 2 at 3.60 and 4 at 3.85 Å), 4 Ir at 3.45 Å and 2 Sr at 4.05 Å", "Ir": "7 Ga (1 at 2.38, 2 at 2.48 and 4 at 2.60 Å) and 2 Sr at 3.45 Å", "Ga1": "2 Ir at 2.38 Å (180° apart), 8 Ga at 2.94 Å and 2 Sr at 3.60 Å", "Ga2": "3 Ir (1 at 2.48 and 2 at 2.60 Å), 6 Ga (1 at 2.85, 4 at 2.94 and 1 at 3.18 Å) and 2 Sr at 3.37 Å"}, "lowest_mixture_of_other_formulas": [{"formula": "Sr2Ir3Ga9", "space_group": "C2/c", "share_of_atoms": 0.75, "formation_energy_eV_per_atom": -0.584, "structure_is_from": "Alexandria"}, {"formula": "Ir3Ga5", "space_group": "P-4n2", "share_of_atoms": 0.143, "formation_energy_eV_per_atom": -0.517, "structure_is_from": "the Materials Project"}, {"formula": "SrIr2Ga3", "space_group": "Cmcm", "share_of_atoms": 0.107, "formation_energy_eV_per_atom": -0.643, "structure_is_from": "OQMD"}], "energy_above_that_mixture_meV_per_atom": 31}, "notes_on_the_results": {"notes": ["The relaxed crystal is itself among the listed phases, one from Alexandria.", "No lower state came from starting with parallel or opposed spins."]}, "run_times": {"relaxation_and_ground_state": ["The learned potential PET-MAD, first guess at the structure, which DFT may not use (8 atoms): 11 s on 4 vCPUs (Intel Xeon).", "r²SCAN single point, 6 runs (8 atoms): from 11 s (72 k-points, spin-polarised) to 23 s (576 k-points) on 4 vCPUs (AMD EPYC), summing to 99 s.", "r²SCAN single point, 4 runs (16 atoms, 144 k-points, spin-polarised, light settings): 9 to 13 s each on 16 vCPUs (AMD EPYC), summing to 45 s.", "r²SCAN relaxation, 2 runs (8 atoms): 10 s (288 k-points, 6 steps) and 14 s (576 k-points, 5 steps) on 16 vCPUs (AMD EPYC).", "r²SCAN single point with band energies (8 atoms, 288 k-points, bands at 244 k-points): 14 s on 16 vCPUs (AMD EPYC).", "r²SCAN single point with density of states (8 atoms, 135 k-points, 1,080-point k-mesh for the density of states): 28 s on 4 vCPUs (AMD EPYC).", "r²SCAN+SOC single point with density of states (8 atoms, 135 k-points, 1,080-point k-mesh for the density of states): 23 s on 16 vCPUs (AMD EPYC).", "Together these used 37 vCPU-minutes."]}}